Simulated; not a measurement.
{"formula": "ThCd2", "space_group": "P6/mmm", "property": "relaxed structure and formation energy", "method": {"name": "r²SCAN", "program": "our DFT code", "known_error": "On alloys and other crystals with few anions or none in our tests, it missed measured formation enthalpies by 0.05 eV per atom and volumes by 1.5% on average. Its competing phases and elements may have used one too. Put on one zero, their energies agreed within 0.13 meV per atom in nine of ten, but about one magnetic run in fifty ended in another state."}, "notes": ["A learned potential took the relaxation's first steps, and DFT finished it. No distortion of lower symmetry was looked for, except any that an order of spins or orbitals brings, so the crystal may be unstable against one.", "The values with spin–orbit coupling rest on a further run, with no atom moved. All the others leave it out. In our tests on ThN and ThTe, the coupling raised the formation energy by 0.01 eV per atom in our DFT code, but by 0.06 and 0.03 in VASP.", "The hull is built from a list of measured and predicted phases of these elements, in the same method. Most of those were relaxed by a learned potential and then loosely by DFT, which in a few left the potential's cell as it was.", "In our tests the cohesive energies of Th to Cm missed by up to 1 eV per atom.", "The states at the Fermi level are averaged over about 0.1 eV.", "The formation energy is relative to fcc Th and hcp Cd.", "Our list of phases has no other structure of this formula, so none was compared.", "The relaxed crystal is itself among the listed phases, one from the Materials Project.", "Thorium has no stable isotope, so this crystal is radioactive."], "structure": {"cell": {"a": 5.071, "c": 3.422}, "sites": [["Th", "1a", 0, 0, 0], ["Cd", "2d", "1/3", "2/3", 0.5]], "relaxed_in": "r²SCAN", "before_relaxation": {"source": "a calculated one from the Materials Project", "space_group": "P6/mmm", "cell": {"a": 5.089, "c": 3.39}, "sites": [["Th", "1a", 0, 0, 0], ["Cd", "2d", "1/3", "2/3", 0.5]]}}, "values": {"formation_energy_eV_per_atom": -0.215, "energy_above_hull_meV_per_atom": 0, "cohesive_energy_eV_per_atom": 2.91, "band_gap_eV": 0.0, "states_at_fermi_level_per_eV_per_atom": 0.74, "unenhanced_sommerfeld_coefficient_mJ_per_K2_per_mol_of_atoms": 1.73, "density_g_per_cm3": 9.95, "volume_Å3_per_atom": 25.41, "magnetic_order": "none", "list_of_orders": [{"order": "parallel spins", "energy_meV_per_magnetic_atom": -2.6}, {"order": "no moments", "energy_meV_per_magnetic_atom": 0}], "formation_energy_with_spin_orbit_eV_per_atom": -0.212, "band_gap_with_spin_orbit_eV": 0.0, "states_at_fermi_level_with_spin_orbit_per_eV_per_atom": 0.75, "dimensions_of_bonding": 3, "is_polar": false, "nearest_neighbours_Å": {"Cd–Cd": 2.93, "Th–Cd": 3.39}, "neighbours": {"Th": "12 Cd at 3.39 Å and 2 Th at 3.42 Å", "Cd": "5 Cd (3 at 2.93 and 2 at 3.42 Å) and 6 Th at 3.39 Å"}, "lowest_mixture_of_other_formulas": [{"formula": "ThCd3", "space_group": "P6_3/mmc", "share_of_atoms": 0.606, "formation_energy_eV_per_atom": -0.185, "structure_is_from": "the Materials Project"}, {"formula": "Th6Cd7", "space_group": "Pbam", "share_of_atoms": 0.394, "formation_energy_eV_per_atom": -0.169, "structure_is_from": "the Materials Project"}], "energy_above_that_mixture_meV_per_atom": -36}, "notes_on_the_results": {"notes": ["This is the lowest state found from six collinear starts. The list's distances and energies, per Th, are from rougher runs with fewer k-points, on the structure relaxed from parallel spins. With the two compared states relaxed and with the full k-points, the lowest of them loses its moments."]}, "run_times": {"relaxation_and_ground_state": ["Our DFT code, r²SCAN single point, 9 runs: from 6 s (3 atoms, 490 k-points, light settings) to 18 s (6 atoms, 240 k-points, spin-polarised, light settings) on 4 vCPUs, summing to 83 s.", "Our DFT code, r²SCAN relaxation (3 atoms, 704 k-points, 4 steps): 8 s on 4 vCPUs (AMD EPYC).", "Our DFT code, r²SCAN relaxation, 3 runs (3 atoms, 3,211 k-points, 5 steps): from 9 s to 16 s (spin-polarised) on 16 vCPUs (AMD EPYC), summing to 40 s.", "Our DFT code, r²SCAN single point with band energies (3 atoms, 768 k-points, bands at 234 k-points): 9 s on 4 vCPUs (AMD EPYC).", "Our DFT code, r²SCAN single point with density of states (3 atoms, 2,448 k-points): 10 s on 4 vCPUs (AMD EPYC).", "Our DFT code, r²SCAN+SOC single point with density of states (3 atoms, 2,448 k-points): 11 s on 16 vCPUs (AMD EPYC).", "Together these used 21 vCPU-minutes."]}}